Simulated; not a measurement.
{"formula": "TiCu5Zn2", "space_group": "I4/mmm", "property": "plasma frequency and Fermi velocity", "method": {"name": "r²SCAN", "program": "The DFT code and BoltzTraP2 26.3.1", "known_error": "In our tests on 28 metals, its plasma frequencies missed the measured ones by 13% in the median and were mostly too high, most of all in the magnets Fe and FeSn, at 1.7 and 2.6 times the measured."}, "notes": ["BoltzTraP2 interpolated the bands from 187 irreducible k-points. The sums over the Fermi surface are at 300 K, without spin–orbit coupling. The plasma frequency is Drude's, unscreened. All electrons are taken to have one mean free path λ, which isn't calculated. Correlations that make electrons heavier are left out."], "values": {"plasma_frequency_eV": 4.32, "rms_fermi_velocity_1e5_m_per_s": 5.46, "resistivity_times_mean_free_path_1e-16_ohm_m2": 15.5, "lowest_plasma_frequency_eV": 2.51, "highest_plasma_frequency_eV": 4.99, "resistivity_times_mean_free_path_along_best_axis_1e-16_ohm_m2": 11.9, "resistivity_times_mean_free_path_along_worst_axis_1e-16_ohm_m2": 39.8}, "structure": {"cell": {"a": 4.184, "c": 11.481}, "sites": [["Ti", "2a", 0, 0, 0], ["Cu", "2b", 0, 0, 0.5], ["Cu", "8g", 0, 0.5, 0.1272], ["Zn", "4e", 0, 0, 0.2539]], "relaxed_in": "r²SCAN", "starting_structure": "a calculated one from the Alexandria database"}, "ground_state": {"method": "r²SCAN", "program": "dft", "energy_above_hull_meV_per_atom": 58, "magnetic_order": "none"}, "notes_on_the_results": {"notes": ["The plasma frequency is 4.99 eV in the ab plane and 2.51 along c, with a root mean square of 4.32. On their own k-mesh, these sums have 0.30 states per eV and atom at the Fermi level.", "The resistivity times λ is 11.9 × 10⁻¹⁶ Ω m² in the ab plane and 39.8 along c, with a harmonic mean of 15.5."]}, "run_times": {"this_property": ["r²SCAN single point with band energies, 2 runs (8 atoms, 512 k-points): 14 s (bands at 87 k-points) and 21 s (bands at 187 k-points) on 4 vCPUs (AMD EPYC).", "r²SCAN single point with band energies (8 atoms, 512 k-points, bands at 320 k-points): 12 s on 16 vCPUs (AMD EPYC).", "BoltzTraP2, band interpolation and Boltzmann transport, 2 runs (8 atoms, 5 bands): 9 s (87 irreducible k-points) and 10 s (187 irreducible k-points) on 4 vCPUs (AMD EPYC).", "Together these used 6.8 vCPU-minutes."]}}